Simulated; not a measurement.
{"formula": "Ta3SBr6Cl", "space_group": "P3m1", "property": "Bader charges", "method": {"name": "r²SCAN+rVV10, with Bader's analysis of the density", "program": "our DFT code", "known_error": "In our tests on over 100 crystals, our DFT code's and VASP's mean charges of an element differed by 0.01 e in the median, and by about 0.3 e at most, in perchlorates, where our DFT code's match a calculation with all the electrons."}, "notes": ["Sites are numbered by element in the order of the structure's list, and are given only where an element's atoms differ by 0.05 e or more.", "A Bader charge is not an oxidation state: in a salt it's usually smaller, and in an alloy it also counts how the atoms share the space.", "Our own script averages the atoms' charges, and gives any maximum of the density on a bond between two like atoms of a non-metal or metalloid to those atoms.", "The values leave out spin–orbit coupling."], "caution": "The crystal's structure or ground state is in some doubt; see the notes after the results.", "values": {"mean_charges_e": {"Ta": 1.61, "S": -0.91, "Br": -0.54, "Cl": -0.7}, "charges_of_unlike_sites_e": {"Br1": -0.57, "Br2": -0.5}, "mean_basin_volumes_Å3": {"Ta": 13.9, "S": 24.3, "Br": 29.8, "Cl": 26.0}}, "structure": {"cell": {"a": 7.02, "c": 6.347}, "sites": [["Ta", "3d", 0.1352, 0.8648, 0], ["S", "1a", 0, 0, 0.273], ["Br", "3d", 0.5021, 0.4979, 0.2278], ["Br", "3d", 0.8299, 0.1701, 0.7319], ["Cl", "1b", "1/3", "2/3", 0.8056]], "relaxed_in": "r²SCAN+rVV10", "starting_structure": "a calculated one, made by putting other elements into a structure from the Materials Project or the Crystallography Open Database and relaxing it with the learned potential PET-OMat"}, "ground_state": {"method": "r²SCAN+rVV10", "program": "our DFT code", "energy_above_hull_meV_per_atom": 9, "magnetic_order": "none"}, "notes_on_the_results": {"notes": ["The remaining notes are on the crystal's structure and ground state.", "At its size, the gap in r²SCAN+rVV10 is typically 20 to 40% too narrow, by our tests, and can be under half the real one."]}, "run_times": {"this_property": ["Our DFT code, r²SCAN+rVV10 single point with Bader charges (11 atoms, 162 k-points): 27 s on 4 vCPUs (Intel Xeon)."]}}